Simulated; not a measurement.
{"formula": "Mg2CdS3", "space_group": "Fdd2", "property": "large polarons", "method": {"name": "r²SCAN, by Fröhlich's model and Feynman's solution of it, from the band masses, the Born charges and the vibrations at Γ", "program": "dft", "known_error": "In our tests on six simple semiconductors and halides, the electrons' coupling lay within 20% of the value that follows from measurements in five (listed by Devreese, arXiv:cond-mat/0004497) and was half of it in CuCl (whose measured phonon we took from memory), and holes, edges of d or f bands and compounds of Pb, Bi or Po weren't tested."}, "notes": ["Masses are in electron masses, at the polar phonons' energy from each band edge, and α is the Fröhlich coupling. The model leaves out short-range forces, which can trap a carrier whatever its α.", "The remaining notes are on the crystal's structure and ground state.", "The gap in r²SCAN is typically 20 to 30% too narrow, by our tests."], "structure": {"cell": {"a": 8.102, "b": 24.308, "c": 11.464}, "sites": [["Mg", "8a", 0, 0, 0], ["Mg", "8a", 0, 0, 0.4994], ["Mg", "16b", 0.0008, 0.166, 0.4989], ["Cd", "16b", 0.0007, 0.3319, 0.4992], ["S", "16b", 0.0003, 0.2464, 0.3703], ["S", "16b", 0.0077, 0.0814, 0.8751], ["S", "16b", 0.0073, 0.4171, 0.8775]], "relaxed_in": "r²SCAN", "starting_structure": "a calculated one from the Alexandria database"}, "values": {"electron_frohlich_coupling": 0.854, "electron_polaron_binding_meV": 38, "electron_polaron_mass_m_e": 0.31, "hole_frohlich_coupling": 2.2, "hole_polaron_binding_meV": 100, "hole_polaron_mass_m_e": null, "mean_longitudinal_polar_phonon_meV": 44}, "ground_state": {"method": "r²SCAN", "program": "dft", "energy_above_hull_meV_per_atom": 21, "magnetic_order": "none"}, "notes_on_the_results": {"notes": ["ε∞ is 4.25 and ε₀ is 7.05, and 1/ε∞ − 1/ε₀, as a mean over directions, is 0.0936. The longitudinal polar modes that screen most lie between 33 and 50 meV.", "Electrons, at Γ: the conductivity mass is 0.27, and α uses ⟨√m⟩² = 0.26. Summed over the polar modes, α is 0.85, and with a mean phonon of 44 meV the length √(ħ/2mω) is 18.0 Å. The polaron is bound by 38.3 meV, and its mass is 0.31.", "Holes, at Γ: the conductivity mass is 1.6, and α uses ⟨√m⟩² = 1.7, over 3 bands. Summed over the polar modes, α is 2.20, and with a mean phonon of 44 meV the length √(ħ/2mω) is 7.0 Å. The polaron is bound by 100 meV, and its mass is 2.7. With the band's anisotropy, the coupling adds to the polaron's mass, to first order, as α = 2.52 would in a round band. The bands' mixing, which is left out, would make the polaron heavier. By direction and band, the masses run from about 0.31 to 14 or more, so one mass stands for them only roughly. The band is no ellipsoid, and by a rough estimate its warping could change the polaron's mass by over a fifth. So the polaron's mass counts as no value. By another interpolation of the bands, summed over the whole zone with any other valleys, the conductivity mass is about 1.4 instead.", "Each band within 0.12 eV of an edge is calculated out to 0.4 Å⁻¹ from it, and interpolated smoothly between the calculated directions. The conductivity mass is from the carriers' mean squared speed in those bands, by Boltzmann's weights. Their kT is set to two fifths of the phonons' energy, so that a parabolic band's current would be carried at that energy.", "For the coupling and the range of masses, a band is taken as a parabola in each direction, which understates α and the polaron's mass where it flattens further out. Where it doesn't reach the phonons' energy, the parabola is fitted where it comes nearest to that, and is rough. In the coupling, a split-off band counts by its Boltzmann factor at 300 K, or is left out if it's over 0.04 eV away and flat in some direction. A polaron's mass is the conductivity mass times the factor that Feynman's whole solution gives for the ellipsoid that best fits its band."]}, "run_times": {"this_property": ["r²SCAN DFPT Γ-point phonons, permittivity and Born charges with their ground state (24 atoms, 25 k-points, further k-points of its own for the field's response): 98 s on 16 vCPUs (AMD EPYC).", "r²SCAN single point with band energies (24 atoms, 25 k-points, bands at 56 k-points): 26 s on 16 vCPUs (AMD EPYC).", "Together these used 33 vCPU-minutes."]}}